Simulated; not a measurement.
{"formula": "BaAg2F6", "space_group": "C2/c", "property": "magnetic ground state among collinear orders", "method": {"name": "r²SCAN", "program": "dft", "known_error": "On insulators without a U in our tests, it told rightly whether a magnet has a net moment or is an antiferromagnet in 124 of 135, missed measured ordered moments by 0.4 μB on average, and gave an order to 9 of 22 that really have none. Its competing phases and elements may have used any of our builds. Put on one zero, their energies agreed within 0.13 meV per atom in nine of ten, but about one magnetic run in fifty ended in another state."}, "notes": ["The moments are spins alone, and a site's is that within a sphere whose radius is about 0.4 of its atom's shortest bond.", "A label such as F1 counts that element's sites, in the structure's order."], "caution": "Some of these results are doubtful; see the notes after them.", "structure": {"cell": {"a": 13.022, "b": 8.382, "c": 6.137, "beta": 98.61}, "sites": [["Ag", "8f", 0.2295, 0.1507, 0.2666], ["Ba", "4e", 0, 0.7999, 0.25], ["F", "8f", 0.0983, 0.0521, 0.0907], ["F", "8f", 0.148, 0.2557, 0.5079], ["F", "8f", 0.1689, 0.3824, 0.9582]], "relaxed_in": "r²SCAN", "starting_structure": "a calculated one from the Alexandria database"}, "values": {"magnetic_order": "antiferromagnetic", "kind_of_order_is_decided_in_this_method": true, "net_moment_μB_per_formula_unit": 0.0, "site_moments_μB": {"Ag": [0.53, -0.53], "F1": [0.1, -0.1], "F3": [0.13, -0.13]}, "list_of_orders": [{"order": "the ground state's order (spins opposed in all of the Ag–Ag pairs at 3.20 Å, all at 3.82 Å, none at 3.95 Å and all at 5.99 Å)", "energy_meV_per_magnetic_atom": -11.7}, {"order": "spins opposed in all of the Ag–Ag pairs at 3.20 Å, none at 3.82 Å, half at 3.95 Å and none at 5.99 Å", "energy_meV_per_magnetic_atom": -11.3}, {"order": "spins opposed in all of the Ag–Ag pairs at 3.20 Å, all at 3.82 Å, all at 3.95 Å and none at 5.99 Å", "energy_meV_per_magnetic_atom": -11.3}, {"order": "spins opposed in all of the Ag–Ag pairs at 3.20 Å, all at 3.82 Å, none at 3.95 Å and none at 5.99 Å", "energy_meV_per_magnetic_atom": -9.9}, {"order": "parallel spins", "energy_meV_per_magnetic_atom": 0}]}, "ground_state": {"method": "r²SCAN", "program": "dft", "energy_above_hull_meV_per_atom": 83}, "notes_on_the_results": {"notes": ["By their coarse meshes of k-points, the list's energies can be several meV off.", "Spins are opposed in all of the Ag–Ag pairs at 3.29 Å and in all at 3.78 Å. The spins form (110) layers 1.1 to 2.1 Å apart, two up and two down.", "This is the lowest state found from 13 collinear starts. The list's distances and energies, per Ag, are from rougher runs with fewer k-points, on the structure relaxed from parallel spins. With the two compared states relaxed and with the full k-points, this state lies 21 meV per Ag below parallel spins. The list leaves out further states, from −9.6 up.", "Without a U, the gap in r²SCAN of a compound with moments on an open d shell can be several times too narrow."]}}